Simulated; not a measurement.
{"formula": "Ba3W2O9", "space_group": "R-3c", "property": "surface energy and band edges", "of": {"face": "(1 1 -2 0)", "termination": "Ba3O2, with O at 0.20 Å beneath it as cut"}, "method": {"name": "r²SCAN on a slab, with HSE06 for the band edges that are marked so", "program": "dft", "known_error": "In our tests on ten faces, ionisation energies were on average 0.4 eV off in HSE06 and 0.8 in r²SCAN, and up to 1.1 and 1.7 too low (MgO), and seven faces' affinities 0.3 and 0.4 eV off on average, and up to 0.9 and 1.2; the surface energy is untested."}, "notes": ["The cut breaks 29.2 Ba–O (2.82 to 3.03 Å) bonds per nm², for the two new faces together.", "The slab is bare and stoichiometric. A learned potential (PET-OMat) chose its cut and starting positions, from which r²SCAN relaxed it, with its middle held. A reconstruction may have been missed.", "The values leave out spin–orbit coupling.", "The remaining notes are on the crystal's structure and ground state.", "In a wide-gap oxide of Ti, V, Nb, Ta, Mo or W, the gap in r²SCAN is typically 0 to 15% below the measured edge of absorption, by our tests."], "structure": {"cell": {"a": 10.159, "c": 13.996}, "sites": [["Ba", "18e", 0.3291, 0, 0.25], ["W", "12c", 0, 0, 0.145], ["O", "18e", 0.8549, 0, 0.25], ["O", "36f", -0.0014, 0.1604, 0.0896]], "relaxed_in": "r²SCAN", "starting_structure": "a measured one from the Crystallography Open Database", "slab": {"atoms": 112, "thickness_A": 20.3, "surface_cell": {"a": 7.49, "b": 11.02, "gamma": 83.7}}}, "values": {"surface_energy_J_per_m2": 0.62, "ionisation_energy_eV": 4.51, "electron_affinity_eV": 0.58, "ionisation_energy_hse06_eV": 5.26, "electron_affinity_hse06_eV": 0.23, "tensile_surface_stress_averaged_over_directions_N_per_m": 0.7, "outer_atoms_move_out_from_slab_middle_A": {"O": -0.04, "Ba": {"least": -0.35, "greatest": -0.25}}}, "ground_state": {"method": "r²SCAN", "program": "dft", "energy_above_hull_meV_per_atom": 0, "magnetic_order": "none"}, "run_times": {"this_property": ["The learned potential PET-OMat, first guess at the structure, which DFT may not use (28 atoms): 14 s on 4 vCPUs (AMD EPYC).", "The learned potential PET-OMat, screening and relaxations of candidate slabs, 4 runs: from 2.6 min (at most 128 atoms, 1 face) to 7.2 min (at most 128 atoms, 11 faces) on 16 vCPUs, summing to 18 min.", "r²SCAN relaxation in a fixed cell, 6 runs (cell with vacuum): from 4.3 min (56 atoms, 9 k-points, 9 steps) to 14 min (112 atoms, 6 k-points, 6 steps) on 16 vCPUs, summing to 44 min.", "r²SCAN single point, 9 runs (cell with vacuum): from 28 s (56 atoms, 4 k-points) to 1.7 min (112 atoms, 6 k-points) on 16 vCPUs, summing to 8.3 min.", "r²SCAN single point, 3 runs (28 atoms): from 14 s (30 k-points) to 17 s (36 k-points) on 4 vCPUs, summing to 45 s.", "r²SCAN single point with band energies, 3 runs (cell with vacuum): from 2.5 min (84 atoms, 6 k-points, bands at 14 k-points) to 6.1 min (112 atoms, 6 k-points, bands at 17 k-points) on 16 vCPUs (AMD EPYC), summing to 12 min.", "r²SCAN single point with band energies (28 atoms, 3×3×3 k-mesh, bands at 1 k-point): 8 s on 4 vCPUs (AMD EPYC).", "HSE06 single point with band energies (28 atoms, 3×3×3 k-mesh, bands at 2 k-points): 1.8 min on 16 vCPUs (AMD EPYC).", "HSE06 single point, 2 runs (56 atoms, 4 k-points, cell with vacuum): 43 to 46 min each on 16 vCPUs (AMD EPYC).", "HSE06 single point (84 atoms, 4 k-points, cell with vacuum): 25 min on 32 vCPUs (AMD EPYC).", "Together these used 59 vCPU-hours.", "These runs were for 3 cuts of its faces together."]}}